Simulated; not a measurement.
{"formula": "LiMg2In3", "space_group": "Cmmm", "property": "electric field gradients and quadrupole couplings", "method": {"name": "r²SCAN", "program": "dft", "known_error": "In our tests on 74 crystals, 83 quadrupole couplings of various elements lay typically 10% from the measured ones, and within 25% four times in five, though small ones can be far off."}, "notes": ["The gradients are for atoms at rest. Vzz is the tensor's principal value of largest size. A coupling is the size of eQVzz/h, for the isotope's tabulated quadrupole moment Q (Stone, IAEA, INDC(NDS)-0833, 2021). A site's number counts its element's sites in the structure's order.", "Spin–orbit coupling is left out, which can move the gradients at and beside In. In our tests it moved some heavy elements' by next to nothing, and Bi's in Bi₂Se₃ by over half."], "caution": "Some of these results are doubtful; see the notes after them.", "values": {"sites": {"Li": {"Vzz_1e21_V_per_m2": 0.01}, "Mg1": {"Vzz_1e21_V_per_m2": -0.06, "asymmetry": 0.86, "isotope": "25Mg", "quadrupole_coupling_size_MHz": 0.305, "highest_NQR_line_MHz": 0.083}, "Mg2": {"Vzz_1e21_V_per_m2": null}, "Mg3": {"Vzz_1e21_V_per_m2": null}, "In1": {"Vzz_1e21_V_per_m2": -3.83, "asymmetry": 0.46, "Vzz_axis": "along c", "isotope": "115In", "quadrupole_coupling_size_MHz": 71.4, "highest_NQR_line_MHz": 11.7}, "In2": {"Vzz_1e21_V_per_m2": -3.49, "asymmetry": 0.2, "Vzz_axis": "at 55° to its shortest bond (to Li)", "isotope": "115In", "quadrupole_coupling_size_MHz": 65.1, "highest_NQR_line_MHz": 10.8}}}, "structure": {"cell": {"a": 4.482, "b": 13.448, "c": 8.706}, "sites": [["Li", "4i", 0, 0.3331, 0], ["Mg", "2a", 0, 0, 0], ["Mg", "2d", 0, 0, 0.5], ["Mg", "4j", 0, 0.3335, 0.5], ["In", "4l", 0, 0.5, 0.2478], ["In", "8n", 0, 0.1679, 0.245]], "relaxed_in": "r²SCAN", "starting_structure": "a calculated one from the Alexandria database"}, "ground_state": {"method": "r²SCAN", "program": "dft", "energy_above_hull_meV_per_atom": 10, "magnetic_order": "none"}, "notes_on_the_results": {"notes": ["In 10²¹ V/m², Vzz comes out as +0.08 (asymmetry 0.31) at Mg2 and +0.12 (asymmetry 0.16) at Mg3. That isn't given as a value, since it changes much with the k-points.", "At In1, a coarser mesh of k-points changes the gradient by 13%.", "At In2, a coarser mesh of k-points changes the gradient by 14%.", "By Löwdin's projections, In1's p orbital along the axis of Vzz holds 1.09 electrons, and the two across it 0.82 each on average; In2's p orbital along the axis of Vzz holds 1.06 electrons, and the two across it 0.80 each on average. These counts move charge from anions to cations, so they compare only between sites with like neighbours, and to about 0.03 electron. In our tests such counts followed large changes of a gradient, but not always those of about 10%.", "At Li and Mg1, a coarser mesh of k-points may change the gradient by up to a quarter, or by 0.04 × 10²¹ V/m² where it is small.", "At Li the asymmetry comes out as 0.46, and 7Li's coupling and highest NQR line as 0.01 and 0.005 MHz. Only Vzz is given as a value, and it shows only that the gradient is near zero, since in a metal so small a one may be mostly the k-mesh's noise.", "Where the asymmetry is near 1, Vzz's sign and axis say little."]}, "run_times": {"this_property": ["r²SCAN single point with electric field gradients (12 atoms, 750 k-points): 24 s on 16 vCPUs (Intel Xeon).", "r²SCAN single point with electric field gradients (12 atoms, 324 k-points): 16 s on 4 vCPUs (AMD EPYC).", "r²SCAN single point (12 atoms, 324 k-points): 24 s on 4 vCPUs (AMD EPYC).", "Together these used 9.1 vCPU-minutes."]}}